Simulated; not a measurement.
{"formula": "Th3Sb4", "space_group": "I-43d", "property": "spin–orbit splittings at the band edges", "method": {"name": "r²SCAN with spin–orbit coupling", "program": "dft", "known_error": "In our tests on 11 semiconductors with no atom heavier than tellurium, r²SCAN's split-off energies were typically 5% under the measured ones (in Carrier and Wei, arXiv:cond-mat/0403409), while its gaps are usually too narrow, and its spin splittings have had only one test against measurement (Sakano et al., arXiv:1205.3005)."}, "notes": ["The bands, and so the gap, were made self-consistent with spin–orbit coupling, with no atom moved.", "Coordinates of k are in the reciprocal axes of the conventional cell.", "The remaining notes are on the crystal's structure and ground state.", "The ground state's two gaps alone don't show whether spin–orbit coupling has inverted the bands.", "With spin–orbit coupling a gap in r²SCAN+rVV10 is usually too narrow, unless the bands are inverted, so it needn't be nearer the real one than the gap without."], "caution": "Some of these results are doubtful; see the notes after them.", "values": {"r²SCAN_gap_without_the_coupling_eV": 0.25, "r²SCAN_gap_with_the_coupling_eV": 0.1, "valence_top_at": "near k = (0.42, 0, 0)", "conduction_bottom_at": "near k = (0.01, 0.01, 0.01)", "valence_spin_splitting_meV": 0, "conduction_spin_splitting_meV": 2}, "structure": {"cell": {"a": 9.423}, "sites": [["Th", "12a", 0.375, 0, 0.25], ["Sb", "16c", 0.0794, 0.0794, 0.0794]], "relaxed_in": "r²SCAN+rVV10", "starting_structure": "a measured one from the Crystallography Open Database"}, "ground_state": {"method": "r²SCAN+rVV10", "program": "dft", "energy_above_hull_meV_per_atom": 0, "magnetic_order": "none"}, "notes_on_the_results": {"notes": ["In so narrow a gap the coupling may have inverted the bands, which this calculation doesn't check.", "Without the coupling, neither edge is a threefold level that lies clear of the other bands, so no split-off energy is given.", "Spins at the valence edge: the band's two branches lie within 1 meV of each other. The edge is a valley away from the k-points at which time reversal makes them meet, so it has no linear coefficient.", "Spins at the conduction edge: the band's two branches lie 2.3 meV apart. The edge lies 0.011 Å⁻¹ from Γ, where time reversal makes them meet, and 1.5 meV lower than the band there. At Γ the level is fourfold, or nearly, so no one linear coefficient describes it. In the directions that were tried, a step of 0.004 Å⁻¹ parts the two levels nearest the gap as an α of up to 0.10 eV Å would, which doesn't count.", "The remaining notes are on the crystal's structure and ground state.", "In r²SCAN+rVV10, a gap as narrow as this crystal's is often half the real one, or less."]}, "run_times": {"this_property": ["r²SCAN single point, 2 runs (14 atoms): 10 s (3×3×3 k-mesh) and 19 s (5×5×5 k-mesh) on 4 vCPUs (AMD EPYC).", "r²SCAN single point with band energies, 4 runs (14 atoms, 4×4×4 k-mesh): from 29 s (bands at 14 k-points) to 41 s (bands at 33 k-points) on 4 vCPUs (AMD EPYC), summing to 2.4 min.", "r²SCAN+SOC single point with band energies (14 atoms, 32 k-points, with a search for the band edges over many further k-points): 74 s on 16 vCPUs (AMD EPYC).", "Together these used 31 vCPU-minutes."]}}